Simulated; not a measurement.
{"formula": "Y6Fe2Pd", "space_group": "Immm", "property": "magnetic ground state among collinear orders", "method": {"name": "r²SCAN", "program": "dft", "known_error": "On metals of V to Ni other than oxides and halides in our tests, it told rightly whether a magnet has a net moment or is an antiferromagnet in 82 of 96, made strong magnets' net moments 14% too large on average, and gave moments to 13 of 22 that have no magnetic order. Its competing phases and elements may have used any of our builds. Put on one zero, their energies agreed within 0.13 meV per atom in nine of ten, but about one magnetic run in fifty ended in another state."}, "notes": ["The moments are spins alone, and a site's is that within a sphere whose radius is about 0.4 of its atom's shortest bond.", "A label such as Y1 counts that element's sites, in the structure's order.", "r²SCAN puts the magnetic metals Cr, Fe and Co too low in energy beside many of their compounds, so one that has been made can seem unstable, most of all where that element is among its competing phases.", "Plain r²SCAN's moments in the antiferromagnetic metals that we tested were about right where the measured ones are large, but 1 to 2 μB too high where those are about 2 μB or less. Plain r²SCAN also gives moments, small or large, to many metals that have no magnetic order."], "caution": "Some of these results are doubtful; see the notes after them.", "structure": {"cell": {"a": 9.402, "b": 9.768, "c": 9.796}, "sites": [["Y", "8l", 0, 0.1972, 0.1824], ["Y", "8m", 0.3086, 0, 0.2534], ["Y", "8n", 0.32, 0.2622, 0], ["Fe", "4e", 0.1257, 0, 0], ["Fe", "4i", 0, 0, 0.3905], ["Pd", "2b", 0, 0.5, 0.5], ["Pd", "2d", 0.5, 0, 0.5]], "relaxed_in": "r²SCAN", "starting_structure": "a calculated one from the Alexandria database"}, "values": {"magnetic_order": "antiferromagnetic", "kind_of_order_is_decided_in_this_method": true, "net_moment_μB_per_formula_unit": 0.0, "site_moments_μB": {"Y1": [0.25, -0.25], "Y2": [0.11, -0.11], "Y3": [0.08, -0.08], "Fe1": [2.46, -2.46], "Fe2": [2.27, -2.27], "Pd1": [0.08, -0.08], "Pd2": [0.04, -0.04]}, "list_of_orders": [{"order": "the ground state's order (spins opposed in none of the Fe2–Fe2 pairs at 2.16 Å, none of the Fe1–Fe2 pairs at 3.89 Å and all at 6.20 Å)", "energy_meV_per_magnetic_atom": -21}, {"order": "parallel spins", "energy_meV_per_magnetic_atom": 0}, {"order": "spins opposed in none of the Fe2–Fe2 pairs at 2.16 Å, none of the Fe1–Fe2 pairs at 3.89 Å and half at 6.20 Å", "energy_meV_per_magnetic_atom": 15.1}, {"order": "spins opposed in all of the Fe2–Fe2 pairs at 2.16 Å, none of the Fe1–Fe2 pairs at 3.89 Å and half at 6.20 Å", "energy_meV_per_magnetic_atom": 116}]}, "ground_state": {"method": "r²SCAN", "program": "dft", "energy_above_hull_meV_per_atom": 94}, "notes_on_the_results": {"notes": ["By their coarse meshes of k-points, the list's energies can be several meV off.", "Spins are parallel out to 6.09 Å, and opposed in all of the Fe1–Fe2 pairs at 6.11 Å and in none of the Fe1–Fe1 pairs at 7.04 Å. The spins form alternating (010) layers, 4.9 Å apart.", "This is the lowest state found from 23 collinear starts. The list's distances and energies, per Fe, are from rougher runs with fewer k-points, on the structure relaxed from parallel spins. With the two compared states relaxed and with the full k-points, this state lies 32 meV per Fe below parallel spins. The list leaves out further states, from +33 up."]}}